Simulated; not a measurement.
{"formula": "ZnTe", "space_group": "F-43m", "property": "a dopant's or impurity's charge states, levels and formation energy", "of": {"defect": "Al on Zn's site"}, "series": ["Guests on Zn's site in ZnTe (F-43m)", "Al on Zn's site in different crystals"], "results": {"r²SCAN+rVV10": {"method": {"name": "r²SCAN+rVV10 supercell at one k-point, searched from several starting structures in PBEsol, corrected for its size, and set against HSE06's band edges, with the energies of the states that are stable or nearly so from a larger supercell of 128 atoms", "program": "VASP 6.6.1 for the supercells and the alignment of the band edges, and our DFT code for the host's permittivities, gap in HSE06 and competing phases, with our own scripts for the search, the relaxations and the size correction", "known_error": "As it's run here, 16 levels of single donors were 0.12 eV from measured ones on average, or 39% of their mean depth. It gave no value for 4 more, which may be the harder ones. The tests of the method as it's run here weren't blind: the calculation, and our rules for which values count, were refined after results on those cases had been seen, though nothing was fitted to them. With earlier builds and no larger supercell, a blind test missed our pass mark on 20 donors, whose depths were 0.15 eV from measured ones on average (75% of the mean depth). Formation energies were checked only for 8 interstitial 3d metals in Si, and were 0.43 eV (16%) from measured ones on average, and mostly too low.", "formation_energies": "They are VASP's, all lowered by 0.02 eV, which is our DFT code's difference from it on single points at a charge of +1, each with its own elements. That is because VASP's PAW files here are lighter."}, "values": {"host_band_gap_in_HSE06_eV": 2.32, "stable_charges": [1, -1], "further_charges_may_be_stable": true, "transition_levels": [{"charges": "+1/-1", "above_valence_band_eV": 2.22, "below_conduction_band_eV": 0.1}], "formation_energy_with_fermi_level_at_valence_band_top_eV": {"+1": -0.89, "-1": 3.55}, "formation_energy_with_fermi_level_in_mid_gap_eV": 0.27, "growth_for_these_energies": {"favours_the_defect": "most", "chemical_potentials_from_elements_at_0_K_eV": {"Al": 0.0, "Zn": -0.14}, "in_equilibrium_with": ["elemental Al", "solid ZnAl₂Te₄ from the Materials Project"]}}, "bader_charges": {"method": "Bader's partition of r²SCAN+rVV10's density in our DFT code, on VASP's structures and spins, in units of e. They are usually much smaller than formal charges.", "by_the_cell's_charge": {"+1": {"guest": 2.01, "atom_that_it_replaces": 0.6, "nearest_neighbours": [{"element": "Te", "count": 4, "mean_charge": -0.87, "in_the_perfect_crystal": -0.6}]}, "−1": {"guest": 0.86, "atom_that_it_replaces": 0.6, "nearest_neighbours": [{"element": "Zn", "count": 3, "mean_charge": 0.56, "in_the_perfect_crystal": 0.6}, {"element": "Te", "count": 4, "mean_charge": -0.73, "in_the_perfect_crystal": -0.6}]}}}, "second_code": {"method": "Our DFT code repeated the stable states in r²SCAN+rVV10 as single points on VASP's structures and spins, with its own PAW files and its own energies of the elements. It then searched each for a lower electronic state, with the spin free and the atoms held. The structures, the band edges, any change in a larger supercell and any hydrogen-like estimate are taken from the first calculation, so those aren't checked.", "levels_above_valence_band": {"(+1/−1)": {"VASP_eV": 2.22, "dft_eV": 2.23, "difference_as_percent_of_the_gap": 0.3}}, "formation_energy_from_the_elements_in_mid_gap": {"VASP_eV": 0.43, "dft_eV": 0.41, "difference_as_percent": -4.9}, "search_by_charge": {"+1": "It found no state more than 0.05 eV lower.", "−1": "It found no state more than 0.05 eV lower."}}, "g0w0": {"method": "Our DFT code ran G₀W₀ from r²SCAN, without spin–orbit coupling, on the host's own cell, with a k-mesh of 4×4×4, and on the defect's closed shells, with the supercell's 54 sites and one k-point. A closed shell's quasiparticle gives the level with the atoms held, and our own code corrects that for the cell's size, taking its charge as a point. VASP's energy of the relaxation that follows is added where an electron leaves, and subtracted where one arrives. A level that takes several electrons at once is the mean of its steps. These levels weren't converged in the cell's size or checked against measurements, and a d or f level can depend strongly on the functional from which G₀W₀ starts.", "host's_gap_eV": 2.53, "levels": {"(+1/−1)": {"r²SCAN+rVV10's_level_as_percent_of_HSE06's_gap": 96, "G₀W₀'s_level_above_its_valence_band_eV": 2.42, "as_percent_of_its_gap": 95, "steps": [{"from_charge": 1, "to_charge": 0, "G₀W₀'s_level_with_the_atoms_held_eV": 2.85, "r²SCAN+rVV10's_relaxation_energy_eV": 0.22, "change_in_a_larger_supercell_eV": 0.06}, {"from_charge": -1, "to_charge": 0, "G₀W₀'s_level_with_the_atoms_held_eV": 1.53, "r²SCAN+rVV10's_relaxation_energy_eV": 0.65, "change_in_a_larger_supercell_eV": -0.04}]}}}}, "HSE06": {"method": {"name": "HSE06 supercell at one k-point, with the atoms relaxed from where r²SCAN+rVV10 left them after a search in PBEsol, and corrected for its size, with r²SCAN+rVV10's changes of energy in a larger supercell of 128 atoms", "program": "Our DFT code, after the semilocal runs in VASP 6.6.1, with our own scripts for the search, the relaxations and the size correction", "known_error": "As it's run here, 19 levels of single donors were 0.10 eV from measured ones on average, or 32% of their mean depth. It gave no value for 1 more, which may be the harder ones. The tests of the method as it's run here weren't blind: the calculation, and our rules for which values count, were refined after results on those cases had been seen, though nothing was fitted to them. With an earlier build of VASP, no larger supercell and the atoms held, a blind test missed our pass mark on 20 donors, whose depths were 0.13 eV from measured ones on average (59% of the mean depth)."}, "values": {"host_band_gap_eV": 2.32, "stable_charges": [1, -1], "further_charges_may_be_stable": true, "transition_levels": [{"charges": "+1/-1", "above_valence_band_eV": 2.24, "below_conduction_band_eV": 0.08}]}}, "DD-RSH-CAM": {"method": {"name": "DD-RSH-CAM supercell at one k-point, with the atoms relaxed from where r²SCAN+rVV10 left them after a search in PBEsol, and corrected for its size, with r²SCAN+rVV10's changes of energy in a larger supercell of 128 atoms", "program": "Our DFT code, after the semilocal runs in VASP 6.6.1, with our own scripts for the search, the relaxations and the size correction", "known_error": "As it's run here, 20 levels of single donors were 0.15 eV from measured ones on average, or 50% of their mean depth, and mostly too deep. The tests of the method as it's run here weren't blind: the calculation, and our rules for which values count, were refined after results on those cases had been seen, though nothing was fitted to them. With an earlier build of VASP, no larger supercell and the atoms held, a blind test missed our pass mark on 17 donors, whose depths were 0.19 eV from measured ones on average (79% of the mean depth)."}, "values": {"host_band_gap_eV": 2.81, "stable_charges": [1, -1], "transition_levels": [{"charges": "+1/-1", "above_valence_band_eV": 2.42, "below_conduction_band_eV": 0.38}]}}}, "agreement": "The functionals r²SCAN+rVV10, HSE06 and DD-RSH-CAM agree that this defect can turn positive (a donor level) or negative (an acceptor level), and that it is stable at a charge of +1 and −1. A level counts here however deep it is, and needn't dope the crystal. Further charges may be stable in r²SCAN+rVV10 and HSE06. The one level that can be compared is (+1/−1): r²SCAN+rVV10, HSE06 and DD-RSH-CAM put it 96%, 97% and 86% of the way up their gaps, and differ by 11% of the gap. These results aren't independent: the hybrids start from r²SCAN+rVV10's structures and spins, or from each other's, and try no other charge, and r²SCAN+rVV10 takes HSE06's band edges.", "formation_energy_from_the_elements_in_mid_gap": {"about": "The guest comes from its element at 0 K, and any atom that it replaces returns to its own, so no compound limits their chemical potentials. The Fermi level is in the middle of HSE06's gap, and each method has its own lowest charge there. The elements have r²SCAN's structures and magnetic orders in each method, but for weak moments and moves worth under 0.05 eV, and any change that r²SCAN found in a larger supercell is added in each. Unless it's noted otherwise, the r²SCAN and rev-vdW-DF2 values are VASP's, shifted by our DFT code's difference from it on single points in r²SCAN. The HSE06 value comes from the same code and supercells as its levels, with no dispersion forces. The rev-vdW-DF2 value comes from single points in VASP on r²SCAN's structures and spins, at each charge within 0.5 eV of the lowest in r²SCAN. HSE06's and rev-vdW-DF2's formation energies haven't been checked against measurements.", "r²SCAN+rVV10": {"program": "VASP, shifted towards our DFT code", "charge": 1, "energy_eV": 0.41}, "HSE06": {"program": "our DFT code", "charge": 1, "energy_eV": 0.47, "by_charge_with_fermi_level_at_valence_band_top_eV": {"+1": -0.69, "−1": 3.79}}, "rev-vdW-DF2": {"program": "VASP, shifted towards our DFT code", "charge": 1, "energy_eV": 0.37}, "agreement": {"on_the_sign": "they agree", "spread_eV": 0.1, "spread_as_percent_of_the_mean_size": 24}}, "explaining_quantities": {"about": "These are for the first supercell, and the charges that came out stable, except those whose energy is only an estimate. Each functional relaxes from the last one's structure, and stops once it's predicted to gain under 8 meV more (16 in r²SCAN, after its first step), so distances may be a few hundredths of an Å off its own minimum, or still the last one's. One k-point can split bonds that should be equal, by as much as 6% for a soft centre in a narrow gap, and so a splitting of that size doesn't show a real distortion. A guest's move off its site may be false too. Orbitals are Kohn–Sham ones at the supercell's one k-point, which misses the band edges, and count from that functional's own valence-band top with no correction for the cell's charge, so they aren't transition levels. The nearest atoms needn't all be bonded.", "host_band_edges_on_r²SCAN+rVV10's_structure_with_the_mean_potentials_aligned": {"r²SCAN+rVV10": {"valence_band_top_eV": 0.0, "conduction_band_bottom_eV": 1.84}, "HSE06": {"valence_band_top_eV": -0.28, "conduction_band_bottom_eV": 2.05}}, "host_static_permittivity_in_r²SCAN_principal_values": [10.3, 10.3, 10.3], "r²SCAN+rVV10": {"moments_and_shares": "within VASP's atomic spheres", "nearest_atoms_of_the_replaced_atom_Å": {"Te": [2.63, 2.63, 2.64, 2.64]}, "by_charge": {"+1": {"no_atom_moved_in_this_functional": true, "nearest_atoms_Å": {"Te": [2.65, 2.65, 2.65, 2.65]}, "guest_off_its_site_Å": 0.01, "largest_move_of_a_host_atom_Å": 0.06, "the_cell's_moment_μB": 0, "highest_filled_orbital": {"eV": -0.15, "percent_on_the_guest": 0}, "lowest_empty_orbital": {"eV": 2.35, "percent_on_the_guest": 16}}, "-1": {"no_atom_moved_in_this_functional": true, "nearest_atoms_Å": {"Te": [2.81, 2.81, 2.81, 3.4, 3.45, 3.46], "Zn": [2.94, 2.95, 2.97]}, "guest_off_its_site_Å": 2.01, "largest_move_of_a_host_atom_Å": 0.38, "the_cell's_moment_μB": 0, "highest_filled_orbital": {"eV": 1.07, "percent_on_the_guest": 30}, "lowest_empty_orbital": {"eV": 2.53, "percent_on_the_guest": 3}}}}, "HSE06": {"moments_and_shares": "Hirshfeld's and Voronoi's, in our DFT code", "nearest_atoms_of_the_replaced_atom_Å": {"Te": [2.63, 2.63, 2.64, 2.64]}, "by_charge": {"+1": {"nearest_atoms_Å": {"Te": [2.63, 2.63, 2.63, 2.63]}, "guest_off_its_site_Å": 0.0, "largest_move_of_a_host_atom_Å": 0.05, "the_cell's_moment_μB": 0, "highest_filled_orbital": {"eV": -0.19, "percent_on_the_guest": 0}, "lowest_empty_orbital": {"eV": 2.87, "percent_on_the_guest": 17}}, "-1": {"nearest_atoms_Å": {"Te": [2.79, 2.79, 2.8, 3.43, 3.48, 3.48], "Zn": [2.96, 2.97, 2.98]}, "guest_off_its_site_Å": 1.98, "largest_move_of_a_host_atom_Å": 0.37, "the_cell's_moment_μB": 0, "highest_filled_orbital": {"eV": 1.2, "percent_on_the_guest": 33}, "lowest_empty_orbital": {"eV": 3.06, "percent_on_the_guest": 6}}}}, "DD-RSH-CAM": {"moments_and_shares": "Hirshfeld's and Voronoi's, in our DFT code", "nearest_atoms_of_the_replaced_atom_Å": {"Te": [2.63, 2.63, 2.64, 2.64]}, "by_charge": {"+1": {"nearest_atoms_Å": {"Te": [2.61, 2.61, 2.62, 2.62]}, "guest_off_its_site_Å": 0.0, "largest_move_of_a_host_atom_Å": 0.05, "the_cell's_moment_μB": 0, "highest_filled_orbital": {"eV": -0.18, "percent_on_the_guest": 0}, "lowest_empty_orbital": {"eV": 3.2, "percent_on_the_guest": 18}}, "-1": {"nearest_atoms_Å": {"Te": [2.76, 2.76, 2.77, 3.43], "Zn": [2.96, 2.97, 2.98]}, "guest_off_its_site_Å": 1.98, "largest_move_of_a_host_atom_Å": 0.46, "the_cell's_moment_μB": 0, "highest_filled_orbital": {"eV": 1.31, "percent_on_the_guest": 33}, "lowest_empty_orbital": {"eV": 3.44, "percent_on_the_guest": 9}}}}}, "structure": {"host": {"relaxed_in": "r²SCAN+rVV10", "relaxed_by": "our DFT code", "cell": {"a": 6.081}, "sites": [["Zn", "4a", 0, 0, 0], ["Te", "4c", 0.25, 0.25, 0.25]], "starting_structure": "a measured one from the Crystallography Open Database"}, "defect_in_r²SCAN+rVV10": {"supercell_vectors_Å": [[9.122, 0.0, -9.122], [0.0, 9.122, -9.122], [9.122, 9.122, 0.0]], "the_16_nearest_atoms_from_the_guest_by_charge_Å": {"+1": [["Te", 1.53, 1.52, 1.53], ["Te", -1.53, -1.54, 1.53], ["Te", 1.53, -1.54, -1.53], ["Te", -1.53, 1.53, -1.53], ["Zn", -0.05, -3.05, -3.06], ["Zn", -3.06, 0.04, 3.05], ["Zn", 3.06, 0.05, -3.06], ["Zn", 3.06, 3.06, -0.03], ["Zn", -3.07, -3.06, -0.04], ["Zn", 3.06, -3.06, 0.05], ["Zn", 0.04, -3.07, 3.06], ["Zn", 3.06, -0.04, 3.07], ["Zn", -0.04, 3.07, 3.07], ["Zn", -3.08, -0.02, -3.06], ["Zn", -3.07, 3.07, 0.04], ["Zn", 0.04, 3.07, -3.07]], "-1": [["Te", 2.75, -0.35, -0.45], ["Te", -0.45, -0.34, 2.75], ["Te", -0.35, 2.77, -0.35], ["Zn", -1.88, 1.26, -1.89], ["Zn", -1.94, -1.87, 1.21], ["Zn", 1.21, -1.88, -1.95], ["Te", -0.37, -3.36, -0.37], ["Te", -3.42, -0.31, -0.36], ["Te", -0.35, -0.32, -3.43], ["Te", 2.44, 2.51, 2.43], ["Zn", 1.12, -1.84, 4.2], ["Zn", 4.2, -1.84, 1.13], ["Zn", -1.9, 4.26, 1.15], ["Zn", 1.15, 4.26, -1.9], ["Zn", 4.24, 1.21, -1.92], ["Zn", -1.92, 1.21, 4.24]]}}}, "notes": {"on all the methods": ["Charges from +1 to −1 were calculated, in a supercell of 54 atoms whose images lie 12.9 Å apart. There, at one mean-value k-point, away from Γ, VASP relaxed 27 defect structures with PBEsol, and then, with r²SCAN+rVV10, the best at each charge that the defect held. A relaxation stops, often at its first step in the second functional, once it is predicted to gain under 4 meV more in the first or 8 meV in the second (16 after its first step), and that gain is counted. One that runs out of steps may have up to 50 meV left. The size correction (after Kumagai and Oba) uses a static permittivity of 10.3. Of the structures in PBEsol, 12 began from random distortions, at charges of +1, 0 and −1. Where PBEsol left other forms near the best there, the lowest few were relaxed in r²SCAN+rVV10 too. Last, three in PBEsol began from the best structure of a nearby charge. That stage found no clearly lower state that is counted.", "At a charge of −1 it has moved so far that it is really an interstitial beside a vacancy.", "Only the nearest neighbours are listed, so longer bonds may be left out.", "Every value leaves out spin–orbit coupling, which in r²SCAN+rVV10 narrows the host's gap by 0.27 eV (15%).", "The host was relaxed with its symmetry kept. On a coarser k-mesh that both codes took, VASP's gap with the supercell's PAW files differs from our DFT code's in HSE06 by −0.140 eV (−6.0%), and in DD-RSH-CAM by −0.109 eV (−3.9%). The conduction-band bottom is set by our DFT code's gap, so depths below it from VASP's cells would change by as much against VASP's own.", "DD-RSH-CAM's share of exact exchange comes from the electronic permittivity in r²SCAN, and wasn't made self-consistent. Fitted to the screening in the random-phase approximation on r²SCAN's bands, its inverse range is 1.19 Å⁻¹.", "The search can still miss a lower structure. In 91 settled defects of a random sample, twelve further random starting structures at each charge that they held lowered the least energy at some Fermi level by over 0.1 eV in 11, in r²SCAN's first supercell. The median of those falls was 0.4 eV (17% of the gap), and the largest 1.9 eV. Counting unstable charges too, 27 of 424 states fell by over 0.1 eV. This record's values include no such further random structures.", "To scale any error here, 0.1 eV is 4.3% of this crystal's gap in HSE06. The tests and other runs of ours that the methods' notes cite mostly used earlier builds of the programs."], "on r²SCAN+rVV10": ["Aligned by the mean electrostatic potential, HSE06's valence-band top lies 0.28 eV below r²SCAN+rVV10's, and its conduction-band bottom 0.21 eV above r²SCAN+rVV10's, whose gap is 1.84 eV with the supercell's settings. Unless it is said below, a deep level stays put while those edges move, so its depth changes by that edge's shift.", "With r²SCAN+rVV10, VASP also relaxed the states that are stable or nearly so in a larger supercell, of 128 atoms whose images lie 17.2 Å apart, and corrected them likewise. That changed their energies by 0.00 eV at +1, +0.06 eV at 0, +0.08 eV at 0 with the electron trapped and +0.02 eV at −1. In the larger cell the electron gains nothing by trapping itself. The results include those changes, while the structures are the first cell's. Any other charge takes the change of the nearest one that was repeated without a trapped carrier. Counting from the valence-band top, the first cell alone gave (+1/−1) at 2.21 eV.", "The level (+1/−1) takes more than one electron at once, but there the charge 0 lies 0.09 eV higher by a hydrogen-like estimate, so near that a negative U isn't shown.", "At a charge of +1, it has 4 Te at 2.65 Å, where Zn had 4 Te at 2.63 Å. At a charge of −1, it has 4 Te at 2.81 to 3.40 Å and 3 Zn at 2.95 Å, where Zn had 4 Te at 2.63 Å (of which 1 Te is now 4.26 Å away), and lies 2.0 Å off the site.", "With the Fermi level less than 0.89 eV above the valence-band top its energy is below zero, so it would form until it had pushed the Fermi level back.", "The level (+1/−1) lies so near the conduction-band bottom that the charge −1 may not be stable.", "The chemical potentials rest on energies at 0 K in r²SCAN+rVV10, by our DFT code, of the elements, the host and any competing phases, each relaxed within its symmetry and searched for lower magnetic states in small cells. Those phases were picked from lists of known and predicted crystals by earlier calculations and learned potentials' estimates, so one may have been missed. Unmeasured cells that seem to be only the host with a little of the guest weren't counted."], "on HSE06": ["Our DFT code then relaxed the perfect cell and four of the defect's structures in HSE06, on the same lattice but without dispersion forces. The perfect cell's atoms hardly moved. The valence-band top is the perfect cell's highest level, moved by HSE06's step from its k-point to the true top, and the gap of 2.3 eV is HSE06's by our DFT code.", "At each structure's end our DFT code searched for a lower electronic state, with the net spin free. The atoms were held in that search, so it can miss a state that is lower only once they have moved. For the states that count it found none more than 0.03 eV lower.", "With r²SCAN+rVV10, VASP also relaxed the states that are stable or nearly so in a larger supercell, of 128 atoms whose images lie 17.2 Å apart, and corrected them likewise. That changed their energies by 0.00 eV at +1, +0.06 eV at 0 and +0.02 eV at −1. In the larger cell the electron gains nothing by trapping itself. HSE06 wasn't run in that cell, and its energies at those charges are given the same changes. Any other charge takes the change of the nearest one that was repeated without a trapped carrier. Where its own electron is spread and not trapped, that state takes the change of the one without it.", "As the Fermi level rises through the gap, the defect's charge goes from +1 to −1. (+1/−1) lies 2.24 eV above the valence-band top and 0.08 eV below the conduction-band bottom. It takes more than one electron at once, but there the charge 0 lies 0.06 eV higher by a hydrogen-like estimate, so near that a negative U isn't shown.", "Counting from the valence-band top, the study from r²SCAN+rVV10's energies, in the same gap, has (+1/−1) at 2.22 eV.", "At a charge of +1, it has 4 Te at 2.63 Å, where Zn had 4 Te at 2.63 Å. At a charge of −1, it has 3 Te at 2.79 Å and 3 Zn at 2.96 to 2.98 Å, where Zn had 4 Te at 2.63 Å (of which 1 Te is now 4.24 Å away), and lies 2.0 Å off the site.", "The defect's own relaxation in HSE06 gained 0.01 eV at +1, 0.01 eV at 0 and 0.01 eV at −1.", "The level (+1/−1) lies so near the conduction-band bottom that the charge −1 may not be stable."], "on DD-RSH-CAM": ["Our DFT code then relaxed the perfect cell and four of the defect's structures in DD-RSH-CAM, on the same lattice but without dispersion forces. The perfect cell's atoms hardly moved. The valence-band top is the perfect cell's highest level, moved by DD-RSH-CAM's step from its k-point to the true top, and the gap of 2.8 eV is DD-RSH-CAM's by our DFT code. DD-RSH-CAM's share of exact exchange falls from 100% at short range to 13% at long range, which is the inverse of the crystal's electronic permittivity, and is half way between at 0.4 Å.", "At each structure's end our DFT code searched for a lower electronic state, with the net spin free. The atoms were held in that search, so it can miss a state that is lower only once they have moved. For the states that count it found none more than 0.03 eV lower.", "With r²SCAN+rVV10, VASP also relaxed the states that are stable or nearly so in a larger supercell, of 128 atoms whose images lie 17.2 Å apart, and corrected them likewise. That changed their energies by 0.00 eV at +1, +0.06 eV at 0 and +0.02 eV at −1. In the larger cell the electron gains nothing by trapping itself. DD-RSH-CAM wasn't run in that cell, and its energies at those charges are given the same changes. Any other charge takes the change of the nearest one that was repeated without a trapped carrier. Where its own electron is spread and not trapped, that state takes the change of the one without it.", "As the Fermi level rises through the gap, the defect's charge goes from +1 to −1. (+1/−1) lies 2.42 eV above the valence-band top and 0.38 eV below the conduction-band bottom. It takes more than one electron at once (negative U), and there the charge 0 lies 0.27 eV higher.", "Counting from the valence-band top, the study from r²SCAN+rVV10's energies, in HSE06's gap of 2.3 eV, has (+1/−1) at 2.22 eV. That puts (+1/−1) 0.10 eV below HSE06's conduction-band bottom.", "At a charge of +1, it has 4 Te at 2.61 Å, where Zn had 4 Te at 2.63 Å. At a charge of −1, it has 3 Te at 2.76 Å and 3 Zn at 2.96 to 2.98 Å, where Zn had 4 Te at 2.63 Å (of which 1 Te is now 4.15 Å away), and lies 2.0 Å off the site.", "The defect's own relaxation in DD-RSH-CAM gained 0.03 eV at +1, 0.02 eV at 0 and 0.02 eV at −1.", "The following capture's numbers are only for information, and aren't settled, since one of its two states isn't counted as stable. At a charge of −1 the defect can capture a hole from the valence-band top, which frees 2.15 eV. The atoms then rearrange, by 9.8 amu^½ Å in mass-weighted distance, and give 0.60 eV to phonons, so the emission peaks at 1.55 eV. Of that relaxation, 0.05 eV is the correction for the cell's size, mostly for the ions' polarisation beyond it. The motion and its forces are only those within the cell. An atom moves by 1.5 Å or more, even to the nearest copy of the final structure. By the forces that set off that motion, the phonons' mean energy is 15 meV, and so the Huang–Rhys factor is 40. That makes the band 0.22 eV wide at half its height in the cold, and 0.42 eV at 300 K. The two states' parabolas cross 1.0 eV up, which is the classical barrier to capture without light. Any error in DD-RSH-CAM's gap passes into these energies. This capture is at the level (0/−1), 2.15 eV above the valence-band top and 0.65 eV below the conduction-band bottom. That isn't among the levels above, since the state at a charge of 0 misses being stable by 0.27 eV where it comes nearest. In that state, with one unpaired electron and 57% of the atoms' spin on one Al and two Te, it has 4 Te at 2.66 to 2.70 Å, where Zn had 4 Te at 2.63 Å, and lies 0.3 Å off the site."]}, "run_times": ["HSE06 single point, with a search for lower states, in our DFT code (54 atoms): 269 s on 8 vCPUs (AMD EPYC).", "HSE06 relaxation, with a search for lower states, in our DFT code, 5 runs (54 atoms): 138 to 742 s each on 8 vCPUs (AMD EPYC, Intel Xeon).", "HSE06 band edges of the host in our DFT code (2 atoms): 6 s on 16 vCPUs (AMD EPYC).", "DD-RSH-CAM single point, with a search for lower states, in our DFT code, 2 runs (54 atoms): 249 to 371 s each on 8 vCPUs (AMD EPYC).", "DD-RSH-CAM relaxation, with a search for lower states, in our DFT code, 5 runs (54 atoms): 108 to 720 s each on 8 vCPUs (AMD EPYC, Intel Xeon).", "DD-RSH-CAM band edges of the host in our DFT code (2 atoms): 7 s on 16 vCPUs (AMD EPYC).", "HSE06 single point of a reference in our DFT code, 2 runs (1 to 2 atoms): 11 to 15 s each on 8 vCPUs (AMD EPYC).", "r²SCAN+rVV10 single point, with a search for lower states, in our DFT code, 3 runs (54 atoms): 56 to 62 s each on 8 vCPUs (AMD EPYC, Intel Xeon).", "r²SCAN+rVV10 single point of a reference in our DFT code, 2 runs (1 to 2 atoms): 4 to 6 s each on 8 vCPUs (AMD EPYC).", "G₀W₀ of the host in our DFT code (2 atoms): 7 s on 16 vCPUs (AMD EPYC).", "G₀W₀ of a doped supercell in our DFT code, 2 runs (54 atoms): 71 to 86 s each on 16 vCPUs (AMD EPYC)."]}